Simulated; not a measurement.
{"formula": "K2LiNbO4", "space_group": "P2_1/c", "property": "effective masses", "method": {"name": "r²SCAN without spin–orbit coupling or phonons, as the bare bands' conductivity masses, averaged over each edge's carriers at 300 K", "program": "The DFT code and BoltzTraP2 26.3.1", "known_error": "We have no test on bands as narrow as its holes', whose masses depend strongly on the functional, and whose real carriers often hop as small polarons, while in our tests the electrons' masses of 12 semiconductors were 8% off HSE06's."}, "notes": ["A carrier's mass is the harmonic mean over directions.", "The distance to the next band is the least at one k-point, among the states within 0.1 eV of the edge.", "Coordinates of k are in the reciprocal axes of the conventional cell.", "The remaining notes are on the crystal's structure and ground state.", "In a wide-gap oxide of Ti, V, Nb, Ta, Mo or W, the gap in r²SCAN is typically 0 to 15% below the measured edge of absorption, by our tests."], "caution": "The crystal's structure or ground state is in some doubt; see the notes after the results.", "structure": {"cell": {"a": 5.728, "b": 8.417, "c": 10.808, "beta": 87.95}, "sites": [["K", "4e", 0.2533, 0.0122, 0.3779], ["K", "4e", 0.2154, 0.2614, 0.6331], ["Li", "4e", 0.216, -0.0083, 0.8247], ["Nb", "4e", 0.2986, 0.7148, 0.5921], ["O", "4e", 0.1001, 0.5696, 0.6684], ["O", "4e", 0.2836, 0.6998, 0.4213], ["O", "4e", 0.2303, 0.5727, 0.1297], ["O", "4e", 0.3964, 0.18, 0.8641]], "relaxed_in": "r²SCAN", "starting_structure": "a calculated one from the Materials Project"}, "values": {"electron_mass_mₑ": 0.61, "electron_masses_by_direction_mₑ": {"at 18° from [101]": 0.59, "along b": 0.6, "at 17° from [10−1]": 0.65}, "electron_density_of_states_mass_mₑ": 0.61, "effective_density_of_conduction_states_at_300_K_per_cm3": 1.2e+19, "conduction_bottom_at": "Γ", "distance_to_the_next_conduction_band_eV": 0.8, "hole_mass_mₑ": 25, "hole_masses_by_direction_mₑ": {"along b": 21, "at 12° from a": 22, "at 12° from the normal to the ab plane": 39}, "hole_density_of_states_mass_mₑ": 24, "effective_density_of_valence_states_at_300_K_per_cm3": 2.9e+21, "valence_top_at": "near k = (0.01, 0.01, −0.26)", "distance_to_the_next_valence_band_eV": 0.0}, "ground_state": {"method": "r²SCAN", "program": "dft", "energy_above_hull_meV_per_atom": 18, "magnetic_order": "none"}, "notes_on_the_results": {"notes": ["The remaining notes are on the crystal's structure and ground state.", "The crystal's relaxation moved far from the starting structure."]}, "run_times": {"this_property": ["r²SCAN single point with band energies, 5 runs (32 atoms, 24 k-points): from 19 s (bands at 38 k-points) to 74 s (bands at 320 k-points) on 16 vCPUs (Intel Xeon), summing to 3.9 min.", "r²SCAN single point with band energies (32 atoms, 24 k-points, bands at 1 k-point): 15 s on 4 vCPUs (Intel Xeon).", "BoltzTraP2, band interpolation and Boltzmann transport (32 atoms, 20 bands, 300 irreducible k-points): 8 s on 4 vCPUs (AMD EPYC).", "Together these used 64 vCPU-minutes."]}}